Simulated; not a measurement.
{"material": "amorphous Y₀.₈Ta₀.₂O₁.₇ on Si₃Ge", "family": "amorphous insulators on silicon, germanium and other cubic channels", "design": {"channel": "Si3Ge", "host": "Y", "guest": "Ta", "share": 0.2, "nitrogen": 0}, "what": "one periodic stack of amorphous Y₀.₈Ta₀.₂O₁.₇ and Si₃Ge(001), with two interfaces", "formula": "Ta8Y32Ge24O84Si64", "method": "A stack is periodic, with two abrupt interfaces on Si₃Ge(001), and has no native oxide, interlayer, hydrogen or fixed charge. The insulator has just enough extra anions to take the electrons of the faces' cut bonds. The channel is an unstrained, ordered cell of eight atoms, and not a random alloy. The insulator was melted and quenched between the faces by the learned potential PET-MAD, with every mass set to 25 u, under restraints that keep the channel whole, its back bonds free of anions, the anions apart and the film unpolarised. Then r²SCAN relaxed it for up to about eight steps at one k-point, with the channel's inner planes held, and lined up the two sides by the potentials at their atoms. The insulator's edges are medians over 6 cells of the glass alone, which PET-MAD quenched and r²SCAN relaxed. They are from PBE0 with 1/ε∞ of exact exchange, in one snapshot of PET-MAD's zero-point and 300 K vibrations. The channel's edges are HSE06's at r²SCAN's lattice, with the valence edge raised as spin–orbit coupling raises r²SCAN's. The code is our DFT code, but for the channel's lattice and spin–orbit shift and the glass's ε∞, which are VASP's.", "check_against_measurements": {"summary": "This method failed its check, against internal photoemission from one group on 12 channels and photoemission from seven groups on silicon. Between channels, a change in the insulator's conduction edge over the channel's valence edge was 0.68 eV off (root mean square), where 0.5 was allowed and predicting no change gives 0.70. A change of insulator was 0.69 eV off for electrons, against 0.64, and 0.87 for holes, against 0.92. Without silica, both were about twice as far off as predicting no change. Against internal photoemission, the conduction edges of insulators other than silica lay 0.5 eV too low on silicon, on average, and 0.5 eV too high on germanium. Barriers for holes were 0.7 eV too high on average, and Al₂O₃'s and HfO₂'s on silicon 0.9 to 2.3 eV too high. Nine of the alloy channels weren't compared, SiGe among them. The channel's gap, which the barrier for electrons subtracts, is unchecked, as are the density, the permittivity and the bonds.", "properties": {}}, "caveats": ["The potential feels no long-range field, and it sets where the ions near the interface end up, and so the interface's dipole. Melting eight pairs again in r²SCAN moved their mean barriers by up to 0.7 eV, and the standard errors leave that out.", "A stack has a gap if r²SCAN gives it over 0.3 eV at its one k-point. The others are averaged in, and the mean is unsound if they are the majority.", "By our own rule, a cell is partly crystallised if its cations' strongest Bragg peak is over half a perfect crystal's. Glassy ones have 0.15 to 0.4 of it, and some lie between.", "The hybrid's gaps of these glasses can miss those of real films by about 2 eV either way. Silica's is 9.9 eV against a measured 8.9 (Afanas'ev and Stesmans, 2000)."], "against_photoemission": "This very pair wasn't compared. In the check's Y₂O₃ on Si, the insulator's conduction edge over the channel's valence edge is 0.13 eV below the median of 2 series of measurements (whose values span 0.4 eV), and the barrier for holes is 0.14 eV below the median of 2 series of measurements (whose values span 0.8 eV). This design may miss by another amount.", "this_stack": {"electron_barrier_ev": 2.021, "hole_barrier_ev": 2.902, "r2scan_gap_at_one_k_point_ev": 1.141}, "mean_of_all_stacks": {"electron_barrier_ev": 1.748, "hole_barrier_ev": 3.175, "percent_with_a_gap": 100.0}, "partly_crystallised": false, "strongest_bragg_peak_of_the_cations": 0.317, "mean_atom_of_the_channel_faces": {"bonds_to_insulator_anions": 2.062, "bonds_to_insulator_cations": 0.0, "bonds_along_the_face": 0.0, "share_with_under_four_bonds": 0.0}, "largest_force_left_ev_angstrom": 0.161, "quench_ps": 13.8, "structure_from_learned_potential": {"lattice_angstrom": [[10.99, 0.0, 0.0], [0.0, 10.99, 0.0], [0.0, 0.0, 31.02]], "sites_fractional": [["Si", 0.9911, 0.9787, 0.4399], ["Si", 0.2758, 0.2772, 0.4441], ["Si", 0.0215, 0.5242, 0.4439], ["Si", 0.2276, 0.7296, 0.4447], ["Si", 0.5267, 0.0261, 0.4395], ["Si", 0.7341, 0.2272, 0.4516], ["Si", 0.4623, 0.5026, 0.4481], ["Si", 0.7804, 0.7786, 0.4469], ["Ge", 0.1244, 0.3762, 0.4009], ["Si", 0.3832, 0.1377, 0.3988], ["Ge", 0.1247, 0.8667, 0.3965], ["Si", 0.3699, 0.631, 0.3981], ["Ge", 0.6194, 0.3791, 0.409], ["Si", 0.8802, 0.1335, 0.4029], ["Ge", 0.6299, 0.8724, 0.3999], ["Si", 0.8808, 0.6332, 0.4015], ["Si", 0.0007, 0.2514, 0.3558], ["Ge", 0.2545, 0.0041, 0.3553], ["Si", 0.9975, 0.7477, 0.3525], ["Ge", 0.2502, 0.5006, 0.3538], ["Si", 0.5069, 0.2581, 0.3551], ["Ge", 0.7555, 0.0053, 0.3554], ["Si", 0.5004, 0.7507, 0.3551], ["Ge", 0.7495, 0.5012, 0.3589], ["Si", 0.1236, 0.1264, 0.31], ["Si", 0.3764, 0.3736, 0.31], ["Si", 0.1236, 0.6264, 0.31], ["Si", 0.3764, 0.8736, 0.31], ["Si", 0.6236, 0.1264, 0.31], ["Si", 0.8764, 0.3736, 0.31], ["Si", 0.6236, 0.6264, 0.31], ["Si", 0.8764, 0.8736, 0.31], ["Si", 0.9986, 0.0014, 0.2667], ["Si", 0.2514, 0.2486, 0.2667], ["Si", 0.9986, 0.5014, 0.2667], ["Si", 0.2514, 0.7486, 0.2667], ["Si", 0.4986, 0.0014, 0.2667], ["Si", 0.7514, 0.2486, 0.2667], ["Si", 0.4986, 0.5014, 0.2667], ["Si", 0.7514, 0.7486, 0.2667], ["Ge", 0.1236, 0.3736, 0.2224], ["Si", 0.3764, 0.1264, 0.2224], ["Ge", 0.1236, 0.8736, 0.2224], ["Si", 0.3764, 0.6264, 0.2224], ["Ge", 0.6236, 0.3736, 0.2224], ["Si", 0.8764, 0.1264, 0.2224], ["Ge", 0.6236, 0.8736, 0.2224], ["Si", 0.8764, 0.6264, 0.2224], ["Si", 0.9986, 0.2486, 0.1771], ["Ge", 0.2514, 0.0014, 0.1771], ["Si", 0.9986, 0.7486, 0.1771], ["Ge", 0.2514, 0.5014, 0.1771], ["Si", 0.4986, 0.2486, 0.1771], ["Ge", 0.7514, 0.0014, 0.1771], ["Si", 0.4986, 0.7486, 0.1771], ["Ge", 0.7514, 0.5014, 0.1771], ["Si", 0.1236, 0.1264, 0.1329], ["Si", 0.3764, 0.3736, 0.1329], ["Si", 0.1236, 0.6264, 0.1329], ["Si", 0.3764, 0.8736, 0.1329], ["Si", 0.6236, 0.1264, 0.1329], ["Si", 0.8764, 0.3736, 0.1329], ["Si", 0.6236, 0.6264, 0.1329], ["Si", 0.8764, 0.8736, 0.1329], ["Si", 0.9944, 0.0048, 0.0877], ["Si", 0.2441, 0.2539, 0.0912], ["Si", 0.9942, 0.5036, 0.0876], ["Si", 0.2528, 0.7471, 0.0893], ["Si", 0.5021, 0.9986, 0.0894], ["Si", 0.7527, 0.246, 0.0869], ["Si", 0.5038, 0.4994, 0.0894], ["Si", 0.7492, 0.7501, 0.0891], ["Ge", 0.1084, 0.3645, 0.0435], ["Si", 0.3807, 0.1374, 0.0513], ["Ge", 0.1197, 0.8658, 0.0458], ["Si", 0.3931, 0.6365, 0.0461], ["Ge", 0.6233, 0.372, 0.0424], ["Si", 0.8844, 0.137, 0.0392], ["Ge", 0.6185, 0.8661, 0.0428], ["Si", 0.8719, 0.6316, 0.0427], ["Si", 0.0461, 0.231, 0.982], ["Ge", 0.2458, 0.0187, 0.0102], ["Si", 0.9798, 0.7666, 0.997], ["Ge", 0.2731, 0.4849, 0.0133], ["Si", 0.4796, 0.2603, 0.0001], ["Ge", 0.7621, 0.9804, 0.9989], ["Si", 0.5178, 0.7332, 0.9914], ["Ge", 0.7309, 0.5197, 0.9965], ["O", 0.0767, 0.9996, 0.4823], ["O", 0.2038, 0.4425, 0.7727], ["O", 0.542, 0.298, 0.6083], ["Y", 0.9969, 0.9151, 0.5427], ["O", 0.4337, 0.476, 0.906], ["O", 0.7865, 0.1015, 0.8697], ["Y", 0.7727, 0.6229, 0.5509], ["Y", 0.0138, 0.596, 0.8901], ["O", 0.5285, 0.1792, 0.9607], ["Y", 0.9582, 0.3245, 0.5352], ["Y", 0.444, 0.1192, 0.6079], ["O", 0.8837, 0.8708, 0.9784], ["Y", 0.8789, 0.9282, 0.904], ["Y", 0.8118, 0.977, 0.7282], ["O", 0.3764, 0.3648, 0.9854], ["O", 0.0438, 0.6089, 0.6275], ["O", 0.4609, 0.2485, 0.7139], ["Y", 0.4982, 0.0094, 0.9249], ["Y", 0.6571, 0.2623, 0.7194], ["Y", 0.8552, 0.0873, 0.6192], ["O", 0.5546, 0.8204, 0.5648], ["O", 0.8159, 0.1595, 0.6896], ["O", 0.4225, 0.7376, 0.6416], ["Ta", 0.4315, 0.7132, 0.7042], ["O", 0.7074, 0.4178, 0.6729], ["Y", 0.6531, 0.9478, 0.5256], ["O", 0.9644, 0.7162, 0.5451], ["O", 0.3463, 0.8662, 0.7107], ["O", 0.8804, 0.8896, 0.46], ["O", 0.4101, 0.5271, 0.5775], ["O", 0.7098, 0.6522, 0.6176], ["Y", 0.1512, 0.9041, 0.7406], ["O", 0.7012, 0.9836, 0.9447], ["Ta", 0.349, 0.1138, 0.8292], ["O", 0.879, 0.5935, 0.6908], ["O", 0.2131, 0.7183, 0.5725], ["O", 0.9512, 0.2024, 0.9429], ["O", 0.05, 0.7101, 0.9558], ["O", 0.6461, 0.3602, 0.8621], ["O", 0.318, 0.0341, 0.7781], ["O", 0.1271, 0.6248, 0.4601], ["O", 0.9191, 0.4929, 0.5707], ["O", 0.6688, 0.4567, 0.5617], ["O", 0.1266, 0.8019, 0.6816], ["O", 0.915, 0.3861, 0.8649], ["Y", 0.2189, 0.8077, 0.9293], ["Y", 0.4454, 0.0475, 0.7177], ["Ta", 0.6946, 0.0749, 0.8179], ["O", 0.2349, 0.5383, 0.9597], ["O", 0.1838, 0.4484, 0.877], ["O", 0.7482, 0.2149, 0.789], ["Y", 0.8012, 0.2935, 0.9098], ["O", 0.0668, 0.9461, 0.6079], ["Ta", 0.6454, 0.2831, 0.5575], ["O", 0.5954, 0.7604, 0.7092], ["O", 0.1182, 0.7684, 0.7862], ["O", 0.2879, 0.998, 0.5684], ["O", 0.4714, 0.9774, 0.4851], ["O", 0.8213, 0.9565, 0.5626], ["O", 0.7244, 0.7489, 0.4941], ["O", 0.356, 0.3978, 0.4605], ["Y", 0.6979, 0.5768, 0.7194], ["Y", 0.9933, 0.2203, 0.7128], ["O", 0.2708, 0.054, 0.6505], ["O", 0.7973, 0.4545, 0.9508], ["Y", 0.2773, 0.0113, 0.5004], ["O", 0.0349, 0.5654, 0.8197], ["O", 0.6167, 0.1018, 0.5681], ["O", 0.0352, 0.1739, 0.6436], ["O", 0.9514, 0.4566, 0.4819], ["Ta", 0.1545, 0.1157, 0.6054], ["O", 0.818, 0.2641, 0.5872], ["Y", 0.0172, 0.5219, 0.7397], ["O", 0.5372, 0.0665, 0.8472], ["Y", 0.9421, 0.7653, 0.6643], ["O", 0.9527, 0.3507, 0.7697], ["O", 0.0097, 0.0437, 0.7408], ["O", 0.2742, 0.2373, 0.5904], ["Y", 0.9183, 0.7493, 0.8009], ["O", 0.7876, 0.9352, 0.8041], ["O", 0.6196, 0.633, 0.9774], ["Ta", 0.08, 0.6035, 0.57], ["O", 0.0438, 0.1407, 0.557], ["O", 0.7997, 0.914, 0.6572], ["O", 0.1891, 0.6951, 0.8781], ["O", 0.3644, 0.2622, 0.8906], ["O", 0.7737, 0.2613, 0.5011], ["Y", 0.3372, 0.374, 0.5417], ["O", 0.4771, 0.5793, 0.4916], ["Y", 0.8871, 0.4508, 0.6411], ["Y", 0.7844, 0.4107, 0.8077], ["O", 0.6456, 0.1044, 0.4588], ["O", 0.4291, 0.5027, 0.8204], ["O", 0.0747, 0.944, 0.9098], ["O", 0.8204, 0.5863, 0.7764], ["O", 0.354, 0.6424, 0.7526], ["O", 0.1875, 0.1753, 0.8403], ["O", 0.1469, 0.4556, 0.5474], ["O", 0.3059, 0.9999, 0.9565], ["Y", 0.2488, 0.8536, 0.6321], ["O", 0.2816, 0.799, 0.4868], ["O", 0.9113, 0.81, 0.7326], ["O", 0.4513, 0.8071, 0.9528], ["O", 0.5123, 0.2868, 0.5207], ["O", 0.0262, 0.399, 0.6864], ["O", 0.8971, 0.7529, 0.873], ["Y", 0.4088, 0.4252, 0.7513], ["O", 0.1595, 0.2908, 0.9483], ["O", 0.5305, 0.0065, 0.6551], ["O", 0.625, 0.4245, 0.7602], ["O", 0.2484, 0.2124, 0.49], ["O", 0.1162, 0.1009, 0.9892], ["O", 0.3298, 0.0021, 0.8767], ["Ta", 0.2815, 0.4034, 0.9231], ["Y", 0.2339, 0.6233, 0.8133], ["Y", 0.5564, 0.4964, 0.6246], ["O", 0.4258, 0.2655, 0.8095], ["Y", 0.1762, 0.1058, 0.9108], ["O", 0.6202, 0.0513, 0.7531], ["Y", 0.4034, 0.6982, 0.5431], ["Y", 0.6191, 0.8341, 0.634], ["O", 0.4846, 0.5408, 0.6926], ["Y", 0.0866, 0.3523, 0.8232], ["Ta", 0.4775, 0.3793, 0.8568]]}, "structure_after_r2scan": {"lattice_angstrom": [[10.99, 0.0, 0.0], [0.0, 10.99, 0.0], [0.0, 0.0, 31.02]], "sites_fractional": [["Si", 0.9892, 0.977, 0.4394], ["Si", 0.2758, 0.2755, 0.4434], ["Si", 0.0203, 0.5219, 0.4432], ["Si", 0.2254, 0.7269, 0.4438], ["Si", 0.5249, 0.0253, 0.4392], ["Si", 0.7322, 0.2251, 0.4511], ["Si", 0.4627, 0.4993, 0.4471], ["Si", 0.7779, 0.7789, 0.446], ["Ge", 0.1241, 0.3745, 0.4004], ["Si", 0.3831, 0.1373, 0.3984], ["Ge", 0.1228, 0.8657, 0.3962], ["Si", 0.3702, 0.6295, 0.3981], ["Ge", 0.6198, 0.3776, 0.4091], ["Si", 0.8803, 0.1337, 0.4033], ["Ge", 0.627, 0.8719, 0.3997], ["Si", 0.8799, 0.6327, 0.4015], ["Si", 0.0, 0.2504, 0.3552], ["Ge", 0.2539, 0.0033, 0.3552], ["Si", 0.9964, 0.7464, 0.3521], ["Ge", 0.2503, 0.5003, 0.3534], ["Si", 0.5072, 0.2582, 0.3548], ["Ge", 0.7554, 0.0049, 0.3554], ["Si", 0.4991, 0.7494, 0.3546], ["Ge", 0.7493, 0.5009, 0.3584], ["Si", 0.1236, 0.1264, 0.31], ["Si", 0.3764, 0.3736, 0.31], ["Si", 0.1236, 0.6264, 0.31], ["Si", 0.3764, 0.8736, 0.31], ["Si", 0.6236, 0.1264, 0.31], ["Si", 0.8764, 0.3736, 0.31], ["Si", 0.6236, 0.6264, 0.31], ["Si", 0.8764, 0.8736, 0.31], ["Si", 0.9986, 0.0014, 0.2667], ["Si", 0.2514, 0.2486, 0.2667], ["Si", 0.9986, 0.5014, 0.2667], ["Si", 0.2514, 0.7486, 0.2667], ["Si", 0.4986, 0.0014, 0.2667], ["Si", 0.7514, 0.2486, 0.2667], ["Si", 0.4986, 0.5014, 0.2667], ["Si", 0.7514, 0.7486, 0.2667], ["Ge", 0.1236, 0.3736, 0.2224], ["Si", 0.3764, 0.1264, 0.2224], ["Ge", 0.1236, 0.8736, 0.2224], ["Si", 0.3764, 0.6264, 0.2224], ["Ge", 0.6236, 0.3736, 0.2224], ["Si", 0.8764, 0.1264, 0.2224], ["Ge", 0.6236, 0.8736, 0.2224], ["Si", 0.8764, 0.6264, 0.2224], ["Si", 0.9986, 0.2486, 0.1771], ["Ge", 0.2514, 0.0014, 0.1771], ["Si", 0.9986, 0.7486, 0.1771], ["Ge", 0.2514, 0.5014, 0.1771], ["Si", 0.4986, 0.2486, 0.1771], ["Ge", 0.7514, 0.0014, 0.1771], ["Si", 0.4986, 0.7486, 0.1771], ["Ge", 0.7514, 0.5014, 0.1771], ["Si", 0.1236, 0.1264, 0.1329], ["Si", 0.3764, 0.3736, 0.1329], ["Si", 0.1236, 0.6264, 0.1329], ["Si", 0.3764, 0.8736, 0.1329], ["Si", 0.6236, 0.1264, 0.1329], ["Si", 0.8764, 0.3736, 0.1329], ["Si", 0.6236, 0.6264, 0.1329], ["Si", 0.8764, 0.8736, 0.1329], ["Si", 0.9957, 0.0034, 0.0876], ["Si", 0.2438, 0.2536, 0.091], ["Si", 0.9954, 0.5017, 0.0876], ["Si", 0.2539, 0.7462, 0.0892], ["Si", 0.5019, 0.9983, 0.0897], ["Si", 0.7533, 0.2461, 0.0868], ["Si", 0.5041, 0.4991, 0.0895], ["Si", 0.7493, 0.7496, 0.0891], ["Ge", 0.1104, 0.3652, 0.0424], ["Si", 0.3799, 0.1357, 0.0514], ["Ge", 0.1211, 0.8642, 0.0453], ["Si", 0.3936, 0.6358, 0.0456], ["Ge", 0.6233, 0.3719, 0.0423], ["Si", 0.8845, 0.1355, 0.0388], ["Ge", 0.6182, 0.8668, 0.043], ["Si", 0.8724, 0.6296, 0.043], ["Si", 0.0419, 0.2271, 0.984], ["Ge", 0.2449, 0.0176, 0.0105], ["Si", 0.9793, 0.7656, 0.9976], ["Ge", 0.2744, 0.4847, 0.0134], ["Si", 0.4777, 0.2592, 0.0008], ["Ge", 0.7627, 0.9798, 0.9994], ["Si", 0.52, 0.7323, 0.9922], ["Ge", 0.7319, 0.5196, 0.9966], ["O", 0.0739, 0.997, 0.4822], ["O", 0.2006, 0.4401, 0.7725], ["O", 0.5377, 0.2942, 0.6077], ["Y", 0.9926, 0.9115, 0.5422], ["O", 0.4312, 0.4741, 0.9064], ["O", 0.7875, 0.0983, 0.8691], ["Y", 0.7689, 0.6192, 0.5497], ["Y", 0.0127, 0.5932, 0.8906], ["O", 0.5264, 0.1786, 0.9611], ["Y", 0.9551, 0.3202, 0.5347], ["Y", 0.4412, 0.1143, 0.6076], ["O", 0.8834, 0.87, 0.979], ["Y", 0.8787, 0.9262, 0.9045], ["Y", 0.8138, 0.974, 0.7281], ["O", 0.3756, 0.364, 0.9856], ["O", 0.0391, 0.6066, 0.6261], ["O", 0.4594, 0.2445, 0.7145], ["Y", 0.4976, 0.0072, 0.9259], ["Y", 0.6555, 0.2589, 0.7198], ["Y", 0.8537, 0.0845, 0.6187], ["O", 0.5525, 0.8155, 0.5644], ["O", 0.814, 0.1556, 0.6897], ["O", 0.4218, 0.7326, 0.6418], ["Ta", 0.4307, 0.7105, 0.7043], ["O", 0.7047, 0.4147, 0.6728], ["Y", 0.6503, 0.943, 0.5251], ["O", 0.9619, 0.712, 0.5436], ["O", 0.3461, 0.8631, 0.7115], ["O", 0.8771, 0.8899, 0.4596], ["O", 0.408, 0.5232, 0.576], ["O", 0.708, 0.6468, 0.6171], ["Y", 0.1453, 0.8979, 0.7393], ["O", 0.7019, 0.9843, 0.9451], ["Ta", 0.3479, 0.1132, 0.8295], ["O", 0.8761, 0.5948, 0.6903], ["O", 0.2116, 0.7115, 0.5718], ["O", 0.9505, 0.2022, 0.9432], ["O", 0.0464, 0.7091, 0.9556], ["O", 0.6454, 0.3603, 0.8625], ["O", 0.3182, 0.034, 0.7784], ["O", 0.1267, 0.621, 0.4598], ["O", 0.9158, 0.4896, 0.5695], ["O", 0.6666, 0.4522, 0.5615], ["O", 0.1305, 0.7915, 0.6805], ["O", 0.9141, 0.3856, 0.8648], ["Y", 0.217, 0.8055, 0.9299], ["Y", 0.4455, 0.0428, 0.7181], ["Ta", 0.6951, 0.072, 0.8173], ["O", 0.2317, 0.536, 0.9598], ["O", 0.1814, 0.4456, 0.8768], ["O", 0.7472, 0.2137, 0.7892], ["Y", 0.8014, 0.2916, 0.9098], ["O", 0.0645, 0.9373, 0.6076], ["Ta", 0.6427, 0.2786, 0.5571], ["O", 0.5945, 0.7578, 0.7095], ["O", 0.121, 0.7694, 0.7881], ["O", 0.2836, 0.9925, 0.5674], ["O", 0.4698, 0.9758, 0.4849], ["O", 0.8167, 0.9487, 0.5634], ["O", 0.7228, 0.7479, 0.4935], ["O", 0.3549, 0.3968, 0.4599], ["Y", 0.6952, 0.5736, 0.719], ["Y", 0.9905, 0.2195, 0.7124], ["O", 0.2683, 0.0464, 0.6497], ["O", 0.7969, 0.453, 0.9507], ["Y", 0.2751, 0.0083, 0.4994], ["O", 0.0332, 0.565, 0.8197], ["O", 0.6149, 0.0976, 0.568], ["O", 0.0345, 0.1672, 0.6442], ["O", 0.9509, 0.4528, 0.4813], ["Ta", 0.1518, 0.1088, 0.6052], ["O", 0.8146, 0.2608, 0.587], ["Y", 0.0134, 0.5199, 0.739], ["O", 0.5379, 0.0636, 0.8461], ["Y", 0.9443, 0.7642, 0.6632], ["O", 0.9498, 0.3499, 0.7695], ["O", 0.0096, 0.0432, 0.74], ["O", 0.2702, 0.2303, 0.5895], ["Y", 0.921, 0.7466, 0.8013], ["O", 0.788, 0.9319, 0.8031], ["O", 0.622, 0.6333, 0.9773], ["Ta", 0.0767, 0.5993, 0.5687], ["O", 0.0355, 0.1325, 0.5581], ["O", 0.7993, 0.9099, 0.6576], ["O", 0.1886, 0.6915, 0.8788], ["O", 0.3631, 0.2608, 0.8908], ["O", 0.7709, 0.2584, 0.5009], ["Y", 0.3342, 0.3682, 0.5413], ["O", 0.4816, 0.5766, 0.4904], ["Y", 0.8813, 0.4527, 0.6402], ["Y", 0.783, 0.41, 0.8078], ["O", 0.6449, 0.102, 0.4583], ["O", 0.4271, 0.5013, 0.8206], ["O", 0.0739, 0.9428, 0.9099], ["O", 0.821, 0.5848, 0.7755], ["O", 0.3533, 0.6374, 0.7523], ["O", 0.1857, 0.1731, 0.8404], ["O", 0.1443, 0.4506, 0.5471], ["O", 0.3049, 0.9961, 0.9569], ["Y", 0.2493, 0.8468, 0.6306], ["O", 0.28, 0.7955, 0.4862], ["O", 0.9237, 0.8106, 0.7325], ["O", 0.454, 0.8059, 0.9532], ["O", 0.5101, 0.2819, 0.5201], ["O", 0.0191, 0.398, 0.6855], ["O", 0.8982, 0.7515, 0.873], ["Y", 0.4074, 0.4228, 0.7515], ["O", 0.1592, 0.288, 0.9488], ["O", 0.5284, 0.0013, 0.6548], ["O", 0.6236, 0.4225, 0.7603], ["O", 0.2456, 0.2107, 0.4893], ["O", 0.1154, 0.0974, 0.9887], ["O", 0.3313, 0.0031, 0.8774], ["Ta", 0.2784, 0.4012, 0.9233], ["Y", 0.2326, 0.6205, 0.8137], ["Y", 0.5525, 0.4925, 0.624], ["O", 0.4245, 0.2647, 0.8102], ["Y", 0.1759, 0.1047, 0.9116], ["O", 0.6221, 0.0487, 0.7522], ["Y", 0.4024, 0.6933, 0.541], ["Y", 0.6193, 0.8301, 0.6334], ["O", 0.484, 0.5376, 0.6922], ["Y", 0.0844, 0.3503, 0.8229], ["Ta", 0.4765, 0.379, 0.8574]]}, "definitions": "The barrier for holes is the channel's valence edge less the insulator's, and that for electrons is the insulator's conduction edge less the channel's. By our own rule, the glass's valence edge passes over one filled level for every 20 anions, which in oxides usually puts it 0.2 to 0.7 eV under the highest, and with nitrogen can put it further. Its conduction edge passes over up to as many empty levels that are spread over fewer than ten atoms.", "run_times": ["r²SCAN and HSE06 on the channel's crystal in our DFT code (8 atoms): 120 s on 16 vCPUs (Intel Xeon).", "melt, quench and vibrations of the glass with PET-MAD, 6 runs (97 atoms): 1,615 to 3,636 s each on 4 vCPUs (AMD EPYC).", "r²SCAN relaxation of the glass in our DFT code, 6 runs (97 atoms): 122 to 611 s each on 16 vCPUs (AMD EPYC, Intel Xeon).", "levels of the glass in our DFT code, once with HSE06 and twice with dielectric-dependent PBE0, 6 runs (97 atoms): 213 to 469 s each on 16 vCPUs (AMD EPYC, Intel Xeon).", "melt and quench of the insulator on the channel with PET-MAD, 10 runs (212 atoms): 648 to 1,425 s each on 16 vCPUs (AMD EPYC, Intel Xeon).", "r²SCAN relaxation of the stack in our DFT code, 10 runs (212 atoms): 119 to 615 s each on 16 vCPUs (AMD EPYC, Intel Xeon)."]}